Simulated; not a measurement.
{"formula": "ScPaV2O8", "space_group": "I-4", "property": "refractive index and optical absorption", "method": {"name": "r²SCAN by independent particles, moved to HSE06's gap, without excitons, local fields, phonons or spin–orbit coupling", "program": "dft", "known_error": "We have no test on magnets, and in our tests on 54 other crystals with direct gaps over 1.2 eV, it missed the refractive index measured below the gap by 3% on average."}, "notes": ["HSE06 can hold up moments and open a false gap in a compound that is really a metal, as many with one d electron or a mixed valence are.", "The onsets share the error of HSE06's gap. In our tests on seven magnetic oxides of Ti or V, HSE06's gap was 0.9 to 2.2 eV wider than the measured one.", "The remaining notes are on the crystal's structure and ground state.", "Few compounds of Pa have been made, so a missing competing phase is likelier than usual.", "r²SCAN can choose the wrong magnetic order, or give one to a crystal that really has none."], "caution": "Some of these results are doubtful; see the notes after them.", "structure": {"cell": {"a": 5.013, "c": 10.702}, "sites": [["Sc", "2a", 0, 0, 0], ["Pa", "2c", 0, 0.5, 0.25], ["V", "2b", 0, 0, 0.5], ["V", "2d", 0, 0.5, 0.75], ["O", "8g", 0.1668, 0.2355, 0.8332], ["O", "8g", 0.1777, 0.7394, 0.4186]], "relaxed_in": "r²SCAN", "starting_structure": "a calculated one from the Alexandria database"}, "values": {"refractive_index_at_long_wavelengths": 2.42, "electronic_permittivity": 5.84, "refractive_index_at_589_nm": 2.71, "refractive_index_at_589_nm_by_polarisation": {"across c": 2.69, "along c": 2.75}, "birefringence_at_long_wavelengths": 0.037, "birefringence_at_589_nm": 0.064, "abbe_number": null, "onset_of_direct_absorption_at_1_per_μm_eV": 2.34, "onset_above_band_gap_eV": 0.15, "onset_of_direct_absorption_at_10_per_μm_eV": 2.45, "direct_absorption_at_589_nm_per_μm": 0, "efficiency_of_an_ideal_solar_cell_0.5_μm_thick_by_direct_absorption_percent": 15.0}, "ground_state": {"method": "r²SCAN", "program": "dft", "energy_above_hull_meV_per_atom": 64, "magnetic_order": "ferromagnetic"}, "notes_on_the_results": {"notes": ["Every transition is moved up by 1.97 eV, which makes the least direct gap 2.25 eV, as in HSE06. The band gap in HSE06 is 2.18 eV, and without phonons nothing is absorbed between the two.", "The transition across r²SCAN's least direct gap, at Γ, is forbidden or nearly so: its Kane energy 2|p|²/m is under 0.01 eV. No transition at that point up to 3.0 eV higher has a mean Kane energy of 1 eV.", "The polarisations' onsets lie close together: their spread, from where one reaches 1 per μm to where all do, is 0.06 eV.", "Up to 9 eV, the mean ε₂, smoothed by 0.1 eV, has peaks of 4.5 at 2.8 eV, 2.6 at 3.7 eV and 7.1 at 8.0 eV.", "The mean index rises by 0.0586 from 656 to 486 nm, for an Abbe number of 29.2, which doesn't count, since the crystal absorbs at or near those wavelengths.", "Sunlight (AM1.5G) offers 10.9 mA/cm² above the band gap of 2.18 eV, of which a film 500 nm thick on a mirror, with no reflection at its front, absorbs 8.7 by direct transitions. With only the radiative loss of a perfect absorber with that gap, a film's efficiency would be 15.0%. That is as uncertain as the absorption near the edge.", "The shift exceeds the gap that it corrects, so the strength of the absorption near the edge is uncertain. Where that absorption is strong, the index is uncertain too, even at long wavelengths. In a magnet one shift for all transitions is crude, and those within an ion's own shell, which colour many such crystals, are missing. If p, d or f levels of Pa form a band edge, spin–orbit coupling mixes them, which can brighten a weak or forbidden transition, though not one that parity forbids. r²SCAN misplaces the f levels of Pa, so the transitions from or to them are unreliable.", "The remaining notes are on the crystal's structure and ground state.", "Without a U, the gap in r²SCAN of a compound with moments on an open d shell can be several times too narrow."]}, "run_times": {"this_property": ["HSE06 single point with band energies (12 atoms, 4×4×4 k-mesh, bands at 3 k-points, spin-polarised): 92 s on 16 vCPUs (Intel Xeon).", "r²SCAN single point with independent-particle optics, 2 runs (12 atoms, 288 k-points, spin-polarised): 2.6 min (1 k-point for the optics, 42 empty bands) and 24 min (59 empty bands, k·p interpolation between the k-points) on 4 vCPUs (Intel Xeon).", "Together these used 2.2 vCPU-hours."]}}